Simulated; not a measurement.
{"material": "Zn0.67Mg0.33O with La on 4.17% of the cation sites and compensating vacancies on 2.08% of the cation sites, stress-free", "wanted": "its permittivity, stiffness and piezoelectric constants", "series": ["Zn0.67Mg0.33O with 2 X on cation sites and 1 cation vacancy, in a cell of 48 formula units, stress-free: the element X changes", "Zn0.67Mg0.33O with 2n La on cation sites and n cation vacancies, in a cell of 48 formula units, stress-free: the number n changes"], "method": "Plane-wave PAW DFT in our DFT code, at 0 K, in a neutral periodic cell of 48 formula units, Zn29Mg16La2O48, with a smooth cutoff centred at 570 eV (510 in HSE06). Structures were searched with the learned potential PET-MAD, and relaxed on the forces of r²SCAN+rVV10. The cations are in one fixed quasi-random arrangement. Vacancies and guest anions are on the lowest sites that a search of the stress-free phase found. The cell's a and c are relaxed, and it keeps its hexagonal shape. Values in r²SCAN, PBEsol, LDA and HSE06 are each relaxed again in that functional, on its own lattice. Gaps are between the last filled and the first empty level on four k-points that include Γ, after a search for lower electronic states. Optical permittivities and Born charges are by perturbation theory, on k-points that our DFT code refines. The ions' harmonic response, the stiffness and the Berry phases are by finite differences on a shifted 2×2×2 k-mesh, and in HSE06 on those four points.", "definitions": "Permittivities are relative and at fixed strain, stiffnesses are at fixed field, and piezoelectric constants are the proper ones. All are those of one domain, with no part from moving walls, hopping defects or a change of phase. Axis 3 is c, from a cation to the anion that it bonds along c, and the tensors are averaged about it. d33f = e33/C33 and e31f = e31 − e33·C13/C33 are a clamped film's, kt² = e33²/(e33² + ε₀·ε33·C33), and the sound speed is the longitudinal one at open circuit. The effective polar frequency is that at which one vibration with all the Born charges' strength would give the ions' part of the permittivity. The shifts are means along axis 3, for a field or a strain along it, and linearity is tested only there. Coordinations are Hoppe's effective ones.", "known_errors": ["Mean errors of r²SCAN+rVV10 against measurements at room temperature, with marks that were set beforehand: undoped wurtzites' stiffness, 5% on 15 values (mark 10%); undoped wurtzites' piezoelectric constants, 17% on 6 values (mark 20%); undoped wurtzites' static permittivity, 8% on 5 values (mark 15%); d33 in wurtzite alloys other than AlScN, 57% on 4 values (mark 30%), which misses; their gain in d33, 37% on 6 changes with doping (mark 50%); wurtzites' optical permittivity, 12% on 11 values (mark 10%) and 37% on 5 changes with doping (mark 50%), which misses.", "For ZnO and its alloys alone, the sizes were off by these amounts: static permittivity +12 to +18% (2 values); constants e +9 to +43% (3 values); constants d +71 to +122% (2 values); stiffness −19 to +14% (5 values); optical permittivity +13 to +20% (7 values).", "Most alloys' measured values are films' or resonators', and laboratories differ by up to about half, so that error may not all be the method's. Strained films, GaN's piezoelectric constants and hosts other than AlN, GaN and ZnO weren't checked against measurements.", "Against denser k-meshes, in three alloys, the semilocal permittivities, stiffnesses and e33 moved by 0.2% at most, and the shears' e by under 2%.", "In 8 polar cells VASP, along our DFT code's patterns of shifts, differed on average by 12.6% in the ions' part of ε33, 1.2% in e33 and 0.3% in C33.", "In 12 nitride alloys, the standard deviation between two or three quasi-random arrangements was 0 to 8% in e33, 1 to 12% in d33f and 0 to 5% in ε33."], "phases": {"wurtzite": {"static_permittivity_33": {"r²SCAN+rVV10": 9.94, "r²SCAN": 9.92, "PBEsol": 10.57, "LDA": 10.11, "HSE06": 9.5}, "static_permittivity_11": {"r²SCAN+rVV10": 7.9, "r²SCAN": 7.9, "PBEsol": 8.46, "LDA": 8.14, "HSE06": 7.51}, "optical_permittivity_33": {"r²SCAN+rVV10": 3.73, "r²SCAN": 3.7, "PBEsol": 4.15, "LDA": 4.08, "HSE06": 3.4}, "optical_permittivity_11": {"r²SCAN+rVV10": 3.67, "r²SCAN": 3.63, "PBEsol": 4.06, "LDA": 3.99, "HSE06": 3.35}, "e33_C_per_m2": {"r²SCAN+rVV10": 1.64, "r²SCAN": 1.55, "PBEsol": 1.56, "LDA": 1.66, "HSE06": 1.45}, "e31_C_per_m2": {"r²SCAN+rVV10": -0.41, "r²SCAN": -0.43, "PBEsol": -0.46, "LDA": -0.45, "HSE06": -0.44}, "e15_C_per_m2": {"r²SCAN+rVV10": -0.42, "r²SCAN": -0.4, "PBEsol": -0.41, "LDA": -0.44, "HSE06": -0.37}, "d33_pm_per_V": {"r²SCAN+rVV10": 18.8, "r²SCAN": 17.1, "PBEsol": 18.3, "LDA": 18.5, "HSE06": 15.1}, "d31_pm_per_V": {"r²SCAN+rVV10": -7.9, "r²SCAN": -7.2, "PBEsol": -7.8, "LDA": -7.9, "HSE06": -6.2}, "d15_pm_per_V": {"r²SCAN+rVV10": -11.0, "r²SCAN": -10.0, "PBEsol": -10.8, "LDA": -11.6, "HSE06": -8.3}, "d33f_pm_per_V": {"r²SCAN+rVV10": 9.9, "r²SCAN": 9.27, "PBEsol": 9.74, "LDA": 9.69, "HSE06": 8.56}, "e31f_C_per_m2": {"r²SCAN+rVV10": -1.33, "r²SCAN": -1.27, "PBEsol": -1.32, "LDA": -1.37, "HSE06": -1.2}, "thickness_coupling_kt2_percent": {"r²SCAN+rVV10": 15.5, "r²SCAN": 14.1, "PBEsol": 13.9, "LDA": 15.2, "HSE06": 12.9}, "C33_GPa": {"r²SCAN+rVV10": 165, "r²SCAN": 167, "PBEsol": 160, "LDA": 172, "HSE06": 170}, "C11_GPa": {"r²SCAN+rVV10": 171, "r²SCAN": 176, "PBEsol": 170, "LDA": 176, "HSE06": 185}, "C12_GPa": {"r²SCAN+rVV10": 100, "r²SCAN": 101, "PBEsol": 99, "LDA": 104, "HSE06": 102}, "C13_GPa": {"r²SCAN+rVV10": 93, "r²SCAN": 91, "PBEsol": 89, "LDA": 96, "HSE06": 89}, "C44_GPa": {"r²SCAN+rVV10": 38, "r²SCAN": 40, "PBEsol": 38, "LDA": 38, "HSE06": 44}, "sound_speed_along_c_km_per_s": {"r²SCAN+rVV10": 6.37, "r²SCAN": 6.38, "PBEsol": 6.23, "LDA": 6.39, "HSE06": 6.42}, "gap_eV": {"r²SCAN+rVV10": 2.12, "r²SCAN": 2.11, "PBEsol": 1.51, "LDA": 1.68, "HSE06": 3.17}, "lattice_constants_A": {"r²SCAN+rVV10": [3.282, 5.12], "r²SCAN": [3.292, 5.139], "PBEsol": [3.291, 5.138], "LDA": [3.248, 5.076], "HSE06": [3.302, 5.148]}, "what_explains_them_in_r²SCAN+rVV10": {"c_over_a": 1.56, "mean_u": 0.3951, "least_and_most_buckling_of_a_column_A": [0.02, 0.6], "volume_per_cation_site_A3": 23.87, "density_g_per_cm3": 4.826, "by_element": {"Zn": {"coordination": 4.0, "bond_A": 1.973, "bader_charge_e": 1.27, "born_charge_11_33_e": [2.02, 2.05], "shift_against_O_pm_per_MV_per_cm": 0.35, "shift_against_O_pm_per_percent_of_strain": 1.4}, "Mg": {"coordination": 4.0, "bond_A": 1.97, "bader_charge_e": 1.74, "born_charge_11_33_e": [1.89, 1.99], "shift_against_O_pm_per_MV_per_cm": 0.32, "shift_against_O_pm_per_percent_of_strain": 1.61}, "La": {"coordination": 4.2, "bond_A": 2.306, "bader_charge_e": 2.07, "born_charge_11_33_e": [3.82, 4.04], "shift_against_O_pm_per_MV_per_cm": 1.1, "shift_against_O_pm_per_percent_of_strain": 1.7}, "O": {"coordination": 3.8, "bond_A": 1.976, "bader_charge_e": -1.43, "born_charge_11_33_e": [-2.01, -2.07]}}, "largest_shear_stress_that_the_held_shape_leaves_GPa": 1.0, "vacancies'_and_guest_anions'_sites": [{"what": "cation vacancy", "bonded_sites": ["O", "O", "O", "O"], "nearest_dopant_A": 3.2}], "effective_polar_frequency_11_33_per_cm": [411, 350], "ions'_part_of_the_permittivity_33": {"linear": 6.21, "between fields of ±1 MV/cm": 6.22}, "with_the_ions_clamped": {"e33_C_per_m2": -0.44, "C33_GPa": 274}, "ions'_part_of_e33_C_per_m2": {"linear": 2.08, "between strains of ±0.5%": 2.08}}}}, "changes": {"from": "ZnO with Mg on 33.3% of the cation sites, stress-free", "the wurtzite phase's static permittivity along c": {"r²SCAN+rVV10": 1.72, "r²SCAN": 1.6, "PBEsol": 1.55, "LDA": 1.62, "HSE06": 1.44, "methods_agree_on_the_sign": "yes"}, "the wurtzite phase's e33, in C/m²": {"r²SCAN+rVV10": 0.19, "r²SCAN": 0.16, "PBEsol": 0.18, "LDA": 0.21, "HSE06": 0.14, "methods_agree_on_the_sign": "yes"}, "the wurtzite phase's d33 with its plane clamped, in pm/V": {"r²SCAN+rVV10": 2.55, "r²SCAN": 2.23, "PBEsol": 2.48, "LDA": 2.67, "HSE06": 1.91, "methods_agree_on_the_sign": "yes"}, "the wurtzite phase's thickness coupling kt², in %": {"r²SCAN+rVV10": 2.7, "r²SCAN": 2.4, "PBEsol": 2.7, "LDA": 3.3, "HSE06": 2.0, "methods_agree_on_the_sign": "yes"}, "the wurtzite phase's C33, in GPa": {"r²SCAN+rVV10": -32, "r²SCAN": -30, "PBEsol": -30, "LDA": -34, "HSE06": -28, "methods_agree_on_the_sign": "yes"}}, "r²SCAN+rVV10_structure_of_the_wurtzite_phase": {"cell_A": [[9.845, 0.0, 0.0], [0.0, 11.368, 0.0], [0.0, 0.0, 10.24]], "fractional_positions": {"Zn": "0.9983 0.9993 0.0033; 0.1709 0.2396 0.0008; 0.9974 0.1602 0.2456; 0.9989 0.9966 0.5000; 0.1588 0.2569 0.4956; 0.0025 0.1612 0.7502; 0.1961 0.4129 0.7677; 0.1698 0.9213 0.2555; 0.0087 0.6881 0.7715; 0.1715 0.9259 0.7590; 0.3355 0.1664 0.2584; 0.4984 0.4169 0.2479; 0.4958 0.2524 0.5002; 0.3443 0.5019 0.0081; 0.4983 0.7514 0.0023; 0.4992 0.9154 0.2528; 0.4957 0.7478 0.5038; 0.4953 0.9168 0.7538; 0.8320 0.2526 0.9927; 0.6578 0.1636 0.2448; 0.6588 0.9959 0.5037; 0.8235 0.2311 0.4837; 0.6644 0.1662 0.7498; 0.6759 0.4958 0.9975; 0.8244 0.9201 0.2554; 0.6502 0.5029 0.4847; 0.8244 0.7527 0.5186; 0.6594 0.6706 0.7577; 0.8323 0.9230 0.7535", "Mg": "0.1673 0.4018 0.2408; 0.0072 0.4953 0.9746; 0.1736 0.7560 0.0035; 0.1664 0.7549 0.5211; 0.3352 0.0036 0.0042; 0.4988 0.2533 0.9961; 0.3313 0.0002 0.5012; 0.3331 0.1701 0.7450; 0.5069 0.4204 0.7482; 0.3389 0.6686 0.2581; 0.3184 0.4972 0.4985; 0.3348 0.6633 0.7553; 0.6655 0.0023 0.9982; 0.8281 0.4006 0.2502; 0.8278 0.7558 0.9989; 0.6571 0.6671 0.2466", "La": "0.9968 0.6517 0.2665; 0.8744 0.4322 0.6743", "O": "0.9968 0.9920 0.1975; 0.1671 0.2353 0.1931; 0.9982 0.1612 0.4400; 0.1646 0.4130 0.4305; 0.0019 0.9962 0.6942; 0.1627 0.2546 0.6943; 0.9996 0.1648 0.9430; 0.1848 0.4068 0.9615; 0.9944 0.4698 0.1747; 0.1828 0.7568 0.1958; 0.9953 0.6786 0.4828; 0.1668 0.9156 0.4485; 0.0449 0.5220 0.7707; 0.1767 0.7596 0.7114; 0.0006 0.6755 0.9744; 0.1690 0.9221 0.9513; 0.3357 0.0020 0.1971; 0.4955 0.2520 0.1892; 0.3292 0.1662 0.4513; 0.4877 0.4165 0.4410; 0.3346 0.0046 0.6931; 0.5012 0.2541 0.6949; 0.3385 0.1647 0.9373; 0.5057 0.4187 0.9410; 0.3301 0.5034 0.2011; 0.4966 0.7508 0.1956; 0.3253 0.6672 0.4506; 0.4943 0.9134 0.4462; 0.3432 0.5010 0.6908; 0.4965 0.7517 0.6969; 0.3341 0.6661 0.9470; 0.4987 0.9176 0.9471; 0.6611 0.9990 0.1904; 0.8281 0.2384 0.1888; 0.6519 0.1587 0.4384; 0.8094 0.4026 0.4427; 0.6627 0.9982 0.6970; 0.8347 0.2298 0.6801; 0.6638 0.1674 0.9427; 0.8335 0.4136 0.9253; 0.6701 0.4992 0.1953; 0.8136 0.7574 0.1911; 0.6647 0.6704 0.4400; 0.8275 0.9167 0.4494; 0.6588 0.5128 0.6813; 0.8321 0.7510 0.7138; 0.6648 0.6658 0.9500; 0.8312 0.9209 0.9458"}}, "run_times": ["one phase's search with PET-MAD, and its r²SCAN+rVV10 relaxations in our DFT code, 2 runs (95 atoms): 153 to 729 s each on 8 vCPUs (AMD EPYC, Intel Xeon).", "r²SCAN+rVV10 relaxations and responses to fields and strains, for 1 phase, in our DFT code (95 atoms): 3,014 s on 16 vCPUs (AMD EPYC).", "the phases relaxed again in r²SCAN, in our DFT code, with steps from PET-MAD (95 atoms): 84 s on 8 vCPUs (Intel Xeon).", "r²SCAN relaxations and responses to fields and strains, for 1 phase, in our DFT code (95 atoms): 3,501 s on 16 vCPUs (Intel Xeon).", "the phases relaxed again in PBEsol, in our DFT code, with steps from PET-MAD (95 atoms): 51 s on 8 vCPUs (AMD EPYC).", "PBEsol relaxations and responses to fields and strains, for 1 phase, in our DFT code (95 atoms): 6,972 s on 16 vCPUs (Intel Xeon).", "the phases relaxed again in LDA, in our DFT code, with steps from PET-MAD (95 atoms): 110 s on 8 vCPUs (Intel Xeon).", "LDA relaxations and responses to fields and strains, for 1 phase, in our DFT code (95 atoms): 1,804 s on 16 vCPUs (AMD EPYC).", "HSE06 relaxations and responses to fields and strains, for 1 phase, in our DFT code (95 atoms): 241 s on one H100."]}